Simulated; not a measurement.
{"formula": "SrGa12O19", "space_group": "P6_3/mmc", "property": "Seebeck coefficient against doping and temperature", "of": {"carriers": "holes"}, "method": {"name": "Boltzmann equation at a constant relaxation time, on r²SCAN's bands with spin–orbit coupling", "program": "The DFT code and BoltzTraP2 26.3.1", "known_error": "In our only tests with gaps over 1 eV in r²SCAN, on three oxides and TiCoSb, whose gaps reach 2.2 eV, it fell short of all 14 measured coefficients, typically by a third. Our checks add no k-points between the lines that a note describes, so a value can occasionally be off by several times what they show, above all where many bands cross near an edge, as in a supercell."}, "notes": ["Each mass is that of one parabolic band with as many holes and the same conductivity or Seebeck coefficient.", "While one sign of carrier conducts, the coefficient depends on how the relaxation time changes with energy, and not on its length. The second set of values has scattering in proportion to the density of states, which in doped crystals missed measurements by more, nearly always falling short, and sometimes had the wrong sign.", "Doping only moves the Fermi level in the static crystal's bands, which is crude at 10²¹ per cm³. Phonon drag and polarons are left out, and whether the crystal can be so doped or so heated isn't calculated.", "The remaining notes are on the crystal's structure and ground state.", "The gap in r²SCAN is typically 20 to 30% too narrow, by our tests."], "caution": "Some of these results are doubtful; see the notes after them.", "structure": {"cell": {"a": 5.799, "c": 22.778}, "sites": [["Sr", "2c", "1/3", "2/3", 0.25], ["Ga", "2a", 0, 0, 0], ["Ga", "2b", 0, 0, 0.25], ["Ga", "4f", "1/3", "2/3", 0.5273], ["Ga", "4f", "1/3", "2/3", 0.69], ["Ga", "12k", 0.1681, 0.3362, 0.1095], ["O", "4e", 0, 0, 0.1501], ["O", "4f", "1/3", "2/3", 0.0553], ["O", "6h", 0.8177, 0.6354, 0.25], ["O", "12k", 0.1554, 0.3108, 0.5526], ["O", "12k", 0.4955, 0.991, 0.1502]], "relaxed_in": "r²SCAN", "starting_structure": "a calculated one from the Materials Cloud three-dimensional crystals database, as copied in the data set Massive Atomic Diversity"}, "values": {"net_doping_per_cm3": [1e+18, 1e+19, 1e+20, 1e+21], "seebeck_coefficient_microvolt_per_K": {"300 K": [618, 420, 229, 111], "600 K": [728, 530, 334, 155], "900 K": [777, 579, 381, 189]}, "seebeck_coefficient_with_scattering_by_density_of_states_microvolt_per_K": {"300 K": [573, 375, 179, 31], "600 K": [656, 458, 262, 86], "900 K": [713, 515, 317, 128]}, "seebeck_coefficient_by_axis_microvolt_per_K": {"a": {"300 K": [618, 420, 229, 110], "600 K": [727, 528, 333, 153], "900 K": [774, 576, 378, 185]}, "c": {"300 K": [null, null, null, null], "600 K": [null, null, null, null], "900 K": [null, null, null, null]}}, "conductivity_over_relaxation_time_1e18_per_ohm_m_s": {"300 K": [0.0098, 0.098, 0.94, 7.7], "600 K": [0.0075, 0.075, 0.73, 6.4], "900 K": [0.0055, 0.055, 0.54, 4.8]}, "conductivity_over_relaxation_time_by_axis_1e18_per_ohm_m_s": {"a": {"300 K": [0.015, 0.15, 1.4, 11], "600 K": [0.011, 0.11, 1.1, 9.5], "900 K": [0.008, 0.08, 0.79, 7.0]}, "c": {"300 K": [null, null, null, null], "600 K": [null, null, null, null], "900 K": [null, null, null, null]}}, "fermi_level_below_the_valence_band_top_eV": {"300 K": [-0.13, -0.07, 0.0, 0.1], "600 K": [-0.32, -0.2, -0.08, 0.07], "900 K": [-0.54, -0.36, -0.18, 0.02]}, "conductivity_mass_in_electron_masses": {"300 K": [2.9, 2.9, 3.0, 3.7], "600 K": [3.8, 3.8, 3.8, 4.4], "900 K": [5.2, 5.2, 5.2, 5.9]}, "seebeck_mass_in_electron_masses": {"300 K": [2.6, 2.6, 2.6, 4.1], "600 K": [3.1, 3.1, 3.1, 3.2], "900 K": [3.0, 3.0, 3.0, 2.9]}, "highest_power_factor_over_relaxation_time_1e10_W_per_m_K2_s": {"300 K": 9.5, "600 K": 15, "900 K": 17}, "doping_at_that_power_factor_per_cm3": {"300 K": 1e+21, "600 K": 9e+20, "900 K": 1e+21}, "seebeck_coefficient_at_that_power_factor_microvolt_per_K": {"300 K": 111, "600 K": 166, "900 K": 189}, "gap_of_these_bands_eV": 2.9}, "ground_state": {"method": "r²SCAN", "program": "dft", "energy_above_hull_meV_per_atom": 0, "magnetic_order": "none"}, "notes_on_the_results": {"notes": ["The bands have a gap of 2.90 eV, against a gap of 2.90 eV without spin–orbit coupling.", "The sums count the calculated bands' states within 1.2 eV of the band edges, with BoltzTraP2's limit on the Fermi function's argument (fd._FD_XMAX) set to 60. For the second set, our script finds the mean squared velocity at each energy in bins of 0.005 meV, on up to eight randomly shifted k-meshes.", "BoltzTraP2 interpolated the bands from 117 k-points that symmetry leaves distinct, and misses further points near the edges by about 3 meV. The crystal's lattice planes lie up to 22.8 Å apart, so each k-point near a band edge was put on a line of 16 across the zone, at right angles to those planes. As a check, the sums were repeated with lines of half as many, and with a Fourier series that is smoother from one line to the next, each time with other random shifts. That changes the given tables of Seebeck coefficients and conductivities by 5% or less, with a coefficient's size taken as at least 86 μV/K and at most 500. Any that it changes by over 5%, or doesn't give, is null, as is an axis's coefficient wherever its conductivity is. So is any mass or power factor that rests on one, or itself changes by over 10%, or whose best doping isn't settled.", "The values without an axis are for grains of all orientations side by side. It can conduct under 5% as well along c as it does at best, so the coefficient there is of little use.", "The highest power factor is sought among the dopings of 10¹⁷ to 10²¹ per cm³ that give the coefficient the carriers' own sign, and leave the Fermi level within 0.5 eV of the gap. At 300 and 900 K it is still rising at one of those limits."]}, "run_times": {"this_property": ["r²SCAN+SOC single point with band energies, 3 runs (64 atoms, 16 k-points): from 70 s (bands at 14 k-points) to 1.7 min (bands at 28 k-points) on 16 vCPUs (AMD EPYC), summing to 4.1 min.", "r²SCAN+SOC single point with band energies, 2 runs (64 atoms, 16 k-points): 5.5 min (bands at 44 k-points) and 6.0 min (bands at 45 k-points) on 16 vCPUs (Intel Xeon).", "BoltzTraP2, band interpolation and Boltzmann transport, 3 runs (64 atoms, 38 bands): from 20 s (65 irreducible k-points) to 62 s (117 irreducible k-points) on 4 vCPUs (AMD EPYC), summing to 2.1 min.", "Together these used 4.3 vCPU-hours."]}}